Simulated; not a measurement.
{"formula": "RbCu3O2", "space_group": "P-3m1", "property": "refractive index and optical absorption", "method": {"name": "r²SCAN by independent particles, moved to HSE06's gap, without excitons, local fields, phonons or spin–orbit coupling", "program": "dft", "known_error": "In our tests on 54 crystals with direct gaps over 1.2 eV, it missed the refractive index measured below the gap by 3% on average, while Abbe numbers were about a quarter too high, and absorption near the edge was often only half the measured."}, "notes": ["The onsets share the error of HSE06's gap. In our tests on 80 compounds of Cu or Ag, HSE06 missed the measured gap by 0.35 eV on average, and was usually too narrow.", "Coordinates of k are in the reciprocal axes of the conventional cell.", "The remaining notes are on the crystal's structure and ground state.", "r²SCAN binds monovalent Cu in oxides too weakly against divalent Cu and the metal, by about 0.1 eV for each Cu atom in our test against measurement. So it makes Cu₂O unstable against CuO and Cu, though the real one is stable.", "r²SCAN puts Cu's and Ag's filled d levels too high, so such a compound's gap is typically 0.8 to 1.5 eV too narrow, and can close."], "structure": {"cell": {"a": 5.062, "c": 5.26}, "sites": [["Rb", "1a", 0, 0, 0], ["Cu", "3f", 0.5, 0, 0.5], ["O", "2d", "1/3", "2/3", 0.289]], "relaxed_in": "r²SCAN", "starting_structure": "a calculated one, made by putting other elements into a structure from the Materials Project or the Crystallography Open Database and relaxing it with the learned potential PET-OMat"}, "values": {"refractive_index_at_long_wavelengths": 2.04, "electronic_permittivity": 4.18, "refractive_index_at_589_nm": 2.18, "refractive_index_at_589_nm_by_polarisation": {"across c": 2.34, "along c": 1.83}, "birefringence_at_long_wavelengths": 0.379, "birefringence_at_589_nm": 0.509, "abbe_number": 8.3, "onset_of_direct_absorption_at_1_per_μm_eV": 2.82, "onset_above_band_gap_eV": 0.08, "onset_of_direct_absorption_at_10_per_μm_eV": 3.54, "direct_absorption_at_589_nm_per_μm": 0, "efficiency_of_an_ideal_solar_cell_0.5_μm_thick_by_direct_absorption_percent": 6.4}, "ground_state": {"method": "r²SCAN", "program": "dft", "energy_above_hull_meV_per_atom": 11, "magnetic_order": "none"}, "notes_on_the_results": {"notes": ["Every transition is moved up by 1.13 eV, which makes the least direct gap 2.82 eV, as in HSE06. The band gap in HSE06 is 2.75 eV, and without phonons nothing is absorbed between the two.", "The transition across r²SCAN's least direct gap, at a point near k = (0, 0, 0.17), is weak: its Kane energy 2|p|²/m is 0.52 eV, as a mean over polarisations (0.77 across c and 0.00 along c). That is summed over the 2 transitions within about 0.03 eV of the lowest. The first transition at that point whose mean Kane energy is 1 eV or more lies 1.00 eV higher.", "Some polarisation reaches 1 per μm at 2.82 eV, and at 4.02 eV all of them do, a spread of 1.20 eV. By axis, it is first reached at 2.82 eV across c and 4.02 eV along c.", "Up to 10 eV, the mean ε₂, smoothed by 0.1 eV, has peaks of 5.1 at 4.2 eV, 5.3 at 4.7 eV, 4.6 at 5.9 eV and 3.1 at 9.2 eV.", "Sunlight (AM1.5G) offers 3.6 mA/cm² above the band gap of 2.75 eV, of which a film 500 nm thick on a mirror, with no reflection at its front, absorbs 2.9 by direct transitions. With only the radiative loss of a perfect absorber with that gap, a film's efficiency would be 6.4%."]}, "run_times": {"this_property": ["HSE06 single point with band energies (6 atoms, 5×5×5 k-mesh, bands at 5 k-points): 22 s on 16 vCPUs (Intel Xeon).", "r²SCAN single point with independent-particle optics (6 atoms, 144 k-points, 63 bands, k·p interpolation between the k-points): 20 s on 4 vCPUs (Intel Xeon).", "r²SCAN single point with independent-particle optics (6 atoms, 144 k-points, 1 k-point for the optics, 11 empty bands): 7 s on 4 vCPUs (Intel Xeon).", "Together these used 7.7 vCPU-minutes."]}}